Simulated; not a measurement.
{"formula": "Ca3Y2UN6", "space_group": "C2/m", "property": "refractive index and optical absorption", "method": {"name": "r²SCAN by independent particles, moved to HSE06's gap, without excitons, local fields, phonons or spin–orbit coupling", "program": "dft", "known_error": "In our tests on 54 crystals with direct gaps over 1.2 eV, it missed the refractive index measured below the gap by 3% on average, while Abbe numbers were about a quarter too high, and absorption near the edge was often only half the measured."}, "notes": ["With an empty 5f shell, the real absorption can begin far under HSE06's gap. UO₃'s begins about 1 eV under it (Wei et al., Chem. Sci. 16, 6744, 2025), and uranyl salts absorb from 2.5 eV (Skrodzki et al., Sci. Rep. 8, 11629, 2018), though our HSE06 gives UO₂F₂ a gap of 5.0 eV. If p, d or f levels of uranium form a band edge, spin–orbit coupling mixes them, which can brighten a weak or forbidden transition, though not one that parity forbids. r²SCAN misplaces the f levels of uranium, so the transitions from or to them are unreliable.", "The onsets share the error of HSE06's gap. In our three tests on gaps that end in an empty f level, HSE06 without spin–orbit coupling lay 0 to 1.1 eV above the measured optical gap.", "Coordinates of k are in the reciprocal axes of the conventional cell.", "The remaining notes are on the crystal's structure and ground state.", "In our tests against measurement, r²SCAN bound U₂N₃ too strongly, by 0.12 to 0.15 eV per atom, though it had UN's formation energy right.", "The gap in r²SCAN is typically 20 to 30% too narrow, by our tests.", "With spin–orbit coupling a gap in r²SCAN is usually too narrow, so it needn't be nearer the real one than the gap without."], "values": {"refractive_index_at_long_wavelengths": 2.5, "electronic_permittivity": 6.27, "refractive_index_at_589_nm": 2.68, "refractive_index_at_589_nm_by_polarisation": {"perpendicular to the ab plane": 2.59, "along b": 2.72, "along a": 2.73}, "birefringence_at_long_wavelengths": 0.106, "birefringence_at_589_nm": 0.137, "abbe_number": 9.3, "onset_of_direct_absorption_at_1_per_μm_eV": 2.84, "onset_above_band_gap_eV": 0.06, "onset_of_direct_absorption_at_10_per_μm_eV": 3.05, "direct_absorption_at_589_nm_per_μm": 0, "efficiency_of_an_ideal_solar_cell_0.5_μm_thick_by_direct_absorption_percent": 6.3}, "structure": {"cell": {"a": 6.002, "b": 10.398, "c": 6.023, "beta": 109.46}, "sites": [["Ca", "2a", 0, 0, 0], ["Ca", "4g", 0, 0.3332, 0], ["Y", "4h", 0, 0.1667, 0.5], ["U", "2d", 0, 0.5, 0.5], ["N", "4i", 0.2646, 0, 0.7155], ["N", "8j", 0.2284, 0.3451, 0.721]], "relaxed_in": "r²SCAN", "starting_structure": "a calculated one from the Alexandria database"}, "ground_state": {"method": "r²SCAN", "program": "dft", "energy_above_hull_meV_per_atom": 0, "magnetic_order": "none"}, "notes_on_the_results": {"notes": ["Every transition is moved up by 1.04 eV, which makes the least direct gap 2.83 eV, as in HSE06. The band gap in HSE06 is 2.78 eV, and without phonons nothing is absorbed between the two.", "The transition across r²SCAN's least direct gap, at the zone-boundary point k = (0, 1, 0.5), is weak: its Kane energy 2|p|²/m is 0.08 eV, as a mean over polarisations. The first transition at that point whose mean Kane energy is 1 eV or more lies 1.89 eV higher.", "The polarisations' onsets lie close together: their spread, from where one reaches 1 per μm to where all do, is 0.05 eV.", "Up to 10 eV, the mean ε₂, smoothed by 0.1 eV, has peaks of 6.7 at 3.8 eV, 6.8 at 4.7 eV and 6.4 at 6.1 eV.", "Sunlight (AM1.5G) offers 3.2 mA/cm² above the band gap of 2.78 eV, of which a film 500 nm thick on a mirror, with no reflection at its front, absorbs 2.8 by direct transitions. With only the radiative loss of a perfect absorber with that gap, a film's efficiency would be 6.3%.", "Spin–orbit coupling, which is left out, narrows the band gap by 0.07 eV, but hardly changes the least direct one."]}, "run_times": {"this_property": ["HSE06 single point with band energies (12 atoms, 4×4×4 k-mesh, bands at 4 k-points): 58 s on 16 vCPUs (AMD EPYC).", "r²SCAN single point with independent-particle optics (12 atoms, 96 k-points, 48-point k-mesh for the optics, 123 bands, k·p interpolation between the k-points): 2.1 min on 4 vCPUs (Intel Xeon).", "r²SCAN single point with independent-particle optics (12 atoms, 96 k-points, 1 k-point for the optics, 55 empty bands): 32 s on 4 vCPUs (Intel Xeon).", "Together these used 26 vCPU-minutes."]}}